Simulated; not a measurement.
{"formula": "ZrMn6Sn6", "space_group": "P6/mmm", "property": "magnetic moments under pressure", "method": {"name": "r²SCAN, from cells of slightly less and more volume with the shape and atoms relaxed, at 0 K", "program": "dft", "known_error": "In our tests of r²SCAN on three strongly magnetic metals, the net moment's fall with pressure was within 12% of the measured one in two of them, but three times too small in YFe₂, and in 29 crystals whose d ln m/d ln V was 1 or more, another meta-GGA found no magnetic order in half, and typically differed by a factor of two in the rest."}, "notes": ["r²SCAN can give V, Cr or Mn moments that are too large, or that the real metal lacks, and may then make it far too soft. In one test, on ten metals in which a third or more of the atoms were of those elements and had at least 1 μB, three bulk moduli were 24 to 43% below the measured ones, and the rest within 18%.", "The values leave out spin–orbit coupling.", "The remaining notes are on the crystal's structure and ground state.", "r²SCAN can give a metal moments that are too large, or that the real one lacks, and can choose the wrong order.", "r²SCAN's large moments on Mn made several metals' volumes over 5% too large in our tests."], "structure": {"cell": {"a": 5.562, "c": 9.138}, "sites": [["Zr", "1a", 0, 0, 0], ["Mn", "6i", 0.5, 0, 0.2453], ["Sn", "2c", "1/3", "2/3", 0], ["Sn", "2d", "1/3", "2/3", 0.5], ["Sn", "2e", 0, 0, 0.3286]], "relaxed_in": "r²SCAN", "starting_structure": "a calculated one from the Materials Project"}, "values": {"log_moment_slope_with_log_volume": 0.84, "hydrostatic_bulk_modulus_GPa": 67.8}, "ground_state": {"method": "r²SCAN", "program": "dft", "energy_above_hull_meV_per_atom": 7, "magnetic_order": "antiferromagnetic"}, "notes_on_the_results": {"notes": ["With 2% less and more volume (steps of 0.02 in ln V), and the shape and atoms relaxed, in the same magnetic order, the pressure changes by +1.43 and −1.28 GPa, which is a bulk modulus of 67.8 GPa. Each 1% of volume changes a by 0.36% and c by 0.27%.", "The integral of the spin density's size, which is 1.86 μB per atom, changes by −1.74% when squeezed and by +1.64% when stretched, so d ln m/d ln V is 0.84."]}, "run_times": {"this_property": ["r²SCAN relaxation in a fixed cell, 5 runs (26 atoms, 243 k-points, spin-polarised): from 49 s (1 step) to 88 s (3 steps) on 16 vCPUs (AMD EPYC), summing to 5.7 min."]}}